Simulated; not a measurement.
{"formula": "Sr2AgNpO6", "space_group": "C2/m", "property": "relaxed structure and formation energy", "method": {"name": "r²SCAN", "program": "dft", "known_error": "On compounds of Pa to Cm in our tests, with or without rVV10, it missed over 50 measured formation enthalpies by 0.07 to 0.08 eV per atom and 147 volumes by 2.2% on average."}, "notes": ["A learned potential took the relaxation's first steps, and DFT finished it. No distortion of lower symmetry was looked for, except any that an order of spins or orbitals brings, so the crystal may be unstable against one.", "The values with spin–orbit coupling rest on a further run, with no atom moved and the spins started along c. All the others leave it out. With Pa to Cm we haven't tested the coupling's effect on the formation energy against measurement, and it can differ much between functionals and between programs.", "The hull is built from a list of measured and predicted phases of these elements, in the same method. Most of those were relaxed by a learned potential and then loosely by DFT, which in a few left the potential's cell as it was.", "In our tests the cohesive energies of 22 transition metals missed by 0.4 eV per atom on average, and a compound carries its elements' errors in proportion.", "In our tests the cohesive energies of Th to Cm missed by up to 1 eV per atom.", "A label such as O1 counts that element's sites, in the structure's order.", "Our list of phases has no other structure of this formula, so none was compared.", "A partly filled 5f shell has several states in r²SCAN, and a calculation can end in one that is up to 0.1 eV per atom above the lowest, with another gap and another ranking of the magnetic orders.", "The moments on neptunium are the spins alone, without the orbital moment, which opposes the spin and is usually as large or larger. The real moments on neptunium, and their order, may be quite different, or they may vanish.", "Neptunium has no stable isotope, so this crystal is radioactive.", "Its gap is called direct or indirect in the zone of the magnetic cell, which is twice as large as the crystal's primitive cell and folds its bands. r²SCAN puts the filled 5f levels of neptunium too high and the empty ones too low, so the real gap may be much wider than r²SCAN's, as it was by 1.5 to 2 eV in our tests of three dioxides.", "r²SCAN can choose the wrong magnetic order, or give one to a crystal that really has none."], "values": {"formation_energy_eV_per_atom": -2.619, "energy_above_hull_meV_per_atom": 48, "cohesive_energy_eV_per_atom": 5.41, "band_gap_eV": 0.38, "gap_is_direct": false, "least_direct_gap_eV": 0.85, "density_g_per_cm3": 6.78, "volume_Å3_per_atom": 15.08, "magnetic_order": "antiferromagnetic", "kind_of_order_is_decided_in_this_method": true, "net_moment_μB_per_formula_unit": 0.0, "formation_energy_with_spin_orbit_eV_per_atom": -2.649, "band_gap_with_spin_orbit_eV": 0.33, "dimensions_of_bonding": 3, "is_polar": false, "nearest_neighbours_Å": {"Np–O": 1.97, "Ag–O": 2.14, "Sr–O": 2.47}, "neighbours": {"Ag": "6 O (4 at 2.14 and 2 at 2.70 Å) [AgO₆ octahedron, uneven bonds, angles 85 to 95°]", "Sr": "7 O (5 at 2.47 to 2.57 and 2 at 3.01 Å) [1 more O at 3.40 Å]", "Np": "6 O (2 at 1.97 and 4 at 2.11 Å) [NpO₆ octahedron, angles 86 to 94°]", "O1": "1 Np at 1.97 Å, 3 Sr (1 at 2.47 and 2 at 3.01 Å) and 1 Ag at 2.70 Å", "O2": "1 Np at 2.11 Å, 1 Ag at 2.14 Å and 2 Sr at 2.55 and 2.57 Å"}, "shortest_distances_of_other_pairs_Å": {"Ag–Sr": 3.55, "Sr–Np": 3.55, "Sr–Sr": 3.87}, "lowest_mixture_of_other_formulas": [{"formula": "Sr2NpO5", "space_group": "P2_1/c", "share_of_atoms": 0.571, "formation_energy_eV_per_atom": -3.284, "structure_is_by_analogy": true}, {"formula": "SrAg2O4", "space_group": "I4_1/a", "share_of_atoms": 0.2, "formation_energy_eV_per_atom": -1.11, "structure_is_by_analogy": true}, {"formula": "SrNpO4", "space_group": "Pbcm", "share_of_atoms": 0.171, "formation_energy_eV_per_atom": -3.276, "structure_is_by_analogy": true}, {"formula": "Ag3O", "space_group": "P-31m", "share_of_atoms": 0.057, "formation_energy_eV_per_atom": -0.128, "structure_is_from": "the Materials Project"}], "energy_above_that_mixture_meV_per_atom": 48}, "structure": {"cell": {"a": 10.745, "b": 5.763, "c": 5.822, "beta": 123.21}, "sites": [["Ag", "2a", 0, 0, 0], ["Sr", "4i", 0.2518, 0, 0.7241], ["Np", "2d", 0, 0.5, 0.5], ["O", "4i", 0.292, 0, 0.1837], ["O", "8j", 0.0635, 0.2506, 0.3183]], "relaxed_in": "r²SCAN", "before_relaxation": {"source": "a calculated one from the Alexandria database", "space_group": "C2/m", "cell": {"a": 10.77, "b": 5.905, "c": 6.003, "beta": 122.92}, "sites": [["Ag", "2a", 0, 0, 0], ["Sr", "4i", 0.2506, 0, 0.7216], ["Np", "2d", 0, 0.5, 0.5], ["O", "4i", 0.2961, 0, 0.173], ["O", "8j", 0.0717, 0.2622, 0.3446]]}}, "notes_on_the_results": {"notes": ["Through its 6 O, Ag shares edges with 6 Sr, and corners with 2 Sr and 6 Np. Through its 7 O, Sr shares edges with 3 Ag, 4 Sr and 3 Np, and corners with 1 Ag, 2 Sr and 1 Np. Through its 6 O, Np shares edges with 6 Sr, and corners with 6 Ag and 2 Sr.", "The formation energy is relative to fcc Ag, fcc Sr (ferromagnetic in r²SCAN, unlike the real metal; the moments lower that metal by about 8 meV per Sr atom), α-Np and O₂ molecules."]}, "run_times": {"relaxation_and_ground_state": ["The learned potential PET-OMat, first guess at the structure, which DFT may not use (10 atoms): 8 s on 4 vCPUs (AMD EPYC).", "r²SCAN single point, 8 runs (10 atoms): from 16 s (5×5×5 k-mesh, light settings) to 49 s (5×5×5 k-mesh, spin-polarised, light settings) on 4 vCPUs (Intel Xeon), summing to 4.8 min.", "r²SCAN single point, 22 runs (spin-polarised): from 7 s to 93 s (both of those: 20 atoms, 64 k-points, light settings) on 16 vCPUs, summing to 14 min.", "r²SCAN relaxation, 2 runs (10 atoms): 23 s (5×5×5 k-mesh, 9 steps) and 2.1 min (120 k-points, spin-polarised, 14 steps) on 16 vCPUs (Intel Xeon).", "r²SCAN single point with band energies, 3 runs (20 atoms, spin-polarised): from 25 s (36 k-points, bands at 14 k-points) to 65 s (150 k-points, bands at 52 k-points) on 16 vCPUs, summing to 2.1 min.", "r²SCAN+SOC single point with band energies (20 atoms, 36 k-points, bands at 14 k-points): 7.3 min on 16 vCPUs (Intel Xeon).", "Together these used 7.2 vCPU-hours."]}}